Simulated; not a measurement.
{"formula": "Gd2MoO6", "space_group": "C2/c", "property": "a calculation that gave no result", "of": {"calculation": "a core-hole calculation", "settings": {"element": "Gd", "functional": "hse06"}}, "method": {"name": "a core-hole calculation in HSE06, for the crystal as relaxed in r²SCAN", "program": "dft"}, "notes": ["The remaining notes are on the crystal's structure and ground state.", "The gap in r²SCAN is typically 20 to 30% too narrow, by our tests.", "r²SCAN can choose the wrong magnetic order, or give one to a crystal that really has none."], "caution": "The crystal's structure or ground state is in some doubt; see the notes after the results.", "structure": {"cell": {"a": 16.542, "b": 11.184, "c": 5.421, "beta": 108.26}, "sites": [["Gd", "4e", 0, 0.1096, 0.25], ["Gd", "4e", 0, 0.6349, 0.25], ["Gd", "8f", 0.1689, 0.1166, 0.881], ["Mo", "8f", 0.1544, 0.3588, 0.4396], ["O", "8f", 0.073, 0.2367, 0.5862], ["O", "8f", 0.0808, 0.4668, 0.4848], ["O", "8f", 0.092, 0.0175, 0.0796], ["O", "8f", 0.1063, 0.2795, 0.1385], ["O", "8f", 0.2276, 0.2971, 0.736], ["O", "8f", 0.2337, 0.4469, 0.3619]], "relaxed_in": "r²SCAN", "starting_structure": "a calculated one from the Materials Project"}, "ground_state": {"method": "r²SCAN", "program": "dft", "energy_above_hull_meV_per_atom": 0, "magnetic_order": "antiferromagnetic", "kind_of_order_is_decided_in_this_method": false}, "notes_on_the_results": {"notes": ["It was stopped before it finished.", "The remaining notes are on the crystal's structure and ground state.", "The magnetic order is undecided, since the lowest states are too close to rank with confidence."]}, "run_times": {"this_calculation": ["HSE06 single point (36 atoms, 12 k-points, spin-polarised): 1.8 min on 16 vCPUs (AMD EPYC).", "PBEsol+U DFPT permittivity and Born charges with their ground state (36 atoms, 45 k-points, further k-points of its own for the field's response, spin-polarised): 3.6 min on 16 vCPUs (AMD EPYC).", "pydefect, image-charge correction: 2 s on 4 vCPUs (AMD EPYC).", "HSE06 ΔSCF core-level binding energy from a ground state and a core-hole run, 2 runs (72 atoms, 6 k-points, spin-polarised): 61 min to 2.8 h each on 32 vCPUs (AMD EPYC).", "HSE06 ΔSCF core-level binding energy from a ground state and a core-hole run, unfinished (72 atoms, 6 k-points, spin-polarised): 6.0 h on 32 vCPUs (AMD EPYC).", "Together these used 314 vCPU-hours."]}}